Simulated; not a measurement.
{"material": "amorphous Ge₀.₆Hf₀.₄O₂ on GaN", "family": "amorphous insulators on GaN and silicon carbide", "design": {"channel": "GaN", "host": "Ge", "guest": "Hf", "share": 0.4, "nitrogen": 0}, "what": "one periodic stack of amorphous Ge₀.₆Hf₀.₄O₂ and GaN(0001), with two interfaces", "formula": "Ga120Hf15Ge23H18N120O85", "method": "Quenched from the melt with the learned potential PET-MAD, and partly relaxed in r²SCAN with the channel's inner planes held. The barriers use this stack's line-up, HSE06 edges for the channel, and dielectric-dependent PBE0 edges for the vibrating glass. The channel is two mirrored halves, whose backs are capped with hydrogen and face each other across a gap.", "check_against_measurements": {"summary": "Barriers for holes were compared with 18 photoemission values from three groups, mostly of simple oxides on GaN. A change of insulator within one group's values was 0.63 eV off, against 1.03 eV for predicting no change, but among the metal oxides alone it was hardly better than predicting no change. Barriers for electrons failed the same check (1.6 eV off, no better than no change), and oxynitrides, the interface's own dipole and the other properties are unchecked.", "properties": {"barrier for holes": {"bar": "missed, with an error in a change of 0.63 eV, where 0.5 was allowed and predicting no change gives 1.03", "least_change_taken_as_resolved": "0.65 eV"}}, "failed": {"barrier for electrons": "an error in a change of 1.63 eV, against a bar of 0.50 and 1.60 for predicting no change"}}, "known_limit": "Against 12 measured cases on GaN and SiC, ten of this method's conduction edges were within about 0.8 eV, as often high as low. MgO's was about 3 eV too low, and that of an oxide of Al and Ti 1.5 eV too high. So a change in the barrier for electrons between insulators was no better than predicting none.", "caveats": ["By our own rule, a cell is partly crystallised if its cations' strongest Bragg peak is over half a perfect crystal's. Glassy ones have 0.15 to 0.4 of it, and some lie between.", "The hybrid's gaps of these glasses can miss those of real films by about 2 eV either way. Silica's is 9.9 eV against a measured 8.9 (Afanas'ev and Stesmans, 2000), and MgO's barriers on GaN are 2.3 eV for holes and 0.1 for electrons, against a measured 1.2 and 2.8 (Supardan and colleagues, 2019)."], "quench_ps": 13.8, "partly_crystallised": false, "strongest_bragg_peak_of_the_cations": 0.246, "barriers_ev": {"electrons": 1.209, "holes": 1.5}, "r2scan_gap_at_one_k_point_ev": 2.427, "largest_force_left_ev_angstrom": 0.128, "structure_from_learned_potential": {"lattice_angstrom": [[9.567, 5.524, 0.0], [-9.567, 5.524, 0.0], [0.0, 0.0, 46.775]], "sites_fractional": [["Ga", 0.0009, 0.5117, 0.6002], ["Ga", 0.1697, 0.8377, 0.5999], ["Ga", 0.0006, 0.0044, 0.5976], ["Ga", 0.1722, 0.339, 0.601], ["Ga", 0.3384, 0.663, 0.6006], ["Ga", 0.34, 0.1673, 0.5986], ["Ga", 0.5005, 0.496, 0.5989], ["Ga", 0.6687, 0.8346, 0.5999], ["Ga", 0.4968, 0.9943, 0.6016], ["Ga", 0.6679, 0.3336, 0.5991], ["Ga", 0.8326, 0.6684, 0.5964], ["Ga", 0.8387, 0.1735, 0.6029], ["N", 0.173, 0.6715, 0.5877], ["N", 0.3341, 0.9964, 0.5851], ["N", 0.1709, 0.171, 0.5869], ["N", 0.3343, 0.4981, 0.5852], ["N", 0.502, 0.8298, 0.586], ["N", 0.5037, 0.3323, 0.5847], ["N", 0.6651, 0.6673, 0.5857], ["N", 0.8324, 0.0051, 0.5862], ["N", 0.6668, 0.1621, 0.5878], ["N", 0.835, 0.5036, 0.5846], ["N", 0.0041, 0.8379, 0.5854], ["N", 0.0042, 0.3419, 0.5879], ["Ga", 0.1681, 0.6674, 0.5449], ["Ga", 0.3338, 0.999, 0.5441], ["Ga", 0.168, 0.1681, 0.5445], ["Ga", 0.3332, 0.4997, 0.5442], ["Ga", 0.5002, 0.8329, 0.5447], ["Ga", 0.5009, 0.3333, 0.5438], ["Ga", 0.6656, 0.6668, 0.544], ["Ga", 0.8321, 0.0009, 0.5445], ["Ga", 0.6665, 0.165, 0.5455], ["Ga", 0.8335, 0.4998, 0.5436], ["Ga", 0.0014, 0.8343, 0.5438], ["Ga", 0.0004, 0.3342, 0.5453], ["N", 0.0, 0.5, 0.5306], ["N", 0.1667, 0.8333, 0.5306], ["N", 0.0, 0.0, 0.5306], ["N", 0.1667, 0.3333, 0.5306], ["N", 0.3333, 0.6667, 0.5306], ["N", 0.3333, 0.1667, 0.5306], ["N", 0.5, 0.5, 0.5306], ["N", 0.6667, 0.8333, 0.5306], ["N", 0.5, 0.0, 0.5306], ["N", 0.6667, 0.3333, 0.5306], ["N", 0.8333, 0.6667, 0.5306], ["N", 0.8333, 0.1667, 0.5306], ["Ga", 0.0, 0.5, 0.4888], ["Ga", 0.1667, 0.8333, 0.4888], ["Ga", 0.0, 0.0, 0.4888], ["Ga", 0.1667, 0.3333, 0.4888], ["Ga", 0.3333, 0.6667, 0.4888], ["Ga", 0.3333, 0.1667, 0.4888], ["Ga", 0.5, 0.5, 0.4888], ["Ga", 0.6667, 0.8333, 0.4888], ["Ga", 0.5, 0.0, 0.4888], ["Ga", 0.6667, 0.3333, 0.4888], ["Ga", 0.8333, 0.6667, 0.4888], ["Ga", 0.8333, 0.1667, 0.4888], ["N", 0.1667, 0.6667, 0.4751], ["N", 0.3333, 1.0, 0.4751], ["N", 0.1667, 0.1667, 0.4751], ["N", 0.3333, 0.5, 0.4751], ["N", 0.5, 0.8333, 0.4751], ["N", 0.5, 0.3333, 0.4751], ["N", 0.6667, 0.6667, 0.4751], ["N", 0.8333, 1.0, 0.4751], ["N", 0.6667, 0.1667, 0.4751], ["N", 0.8333, 0.5, 0.4751], ["N", 0.0, 0.8333, 0.4751], ["N", 1.0, 0.3333, 0.4751], ["Ga", 0.1667, 0.6667, 0.4333], ["Ga", 0.3333, 1.0, 0.4333], ["Ga", 0.1667, 0.1667, 0.4333], ["Ga", 0.3333, 0.5, 0.4333], ["Ga", 0.5, 0.8333, 0.4333], ["Ga", 0.5, 0.3333, 0.4333], ["Ga", 0.6667, 0.6667, 0.4333], ["Ga", 0.8333, 1.0, 0.4333], ["Ga", 0.6667, 0.1667, 0.4333], ["Ga", 0.8333, 0.5, 0.4333], ["Ga", 0.0, 0.8333, 0.4333], ["Ga", 1.0, 0.3333, 0.4333], ["N", 0.0, 0.5, 0.4196], ["N", 0.1667, 0.8333, 0.4196], ["N", 0.0, 0.0, 0.4196], ["N", 0.1667, 0.3333, 0.4196], ["N", 0.3333, 0.6667, 0.4196], ["N", 0.3333, 0.1667, 0.4196], ["N", 0.5, 0.5, 0.4196], ["N", 0.6667, 0.8333, 0.4196], ["N", 0.5, 0.0, 0.4196], ["N", 0.6667, 0.3333, 0.4196], ["N", 0.8333, 0.6667, 0.4196], ["N", 0.8333, 0.1667, 0.4196], ["Ga", 0.0, 0.5, 0.3777], ["Ga", 0.1667, 0.8333, 0.3777], ["Ga", 0.0, 0.0, 0.3777], ["Ga", 0.1667, 0.3333, 0.3777], ["Ga", 0.3333, 0.6667, 0.3777], ["Ga", 0.3333, 0.1667, 0.3777], ["Ga", 0.5, 0.5, 0.3777], ["Ga", 0.6667, 0.8333, 0.3777], ["Ga", 0.5, 0.0, 0.3777], ["Ga", 0.6667, 0.3333, 0.3777], ["Ga", 0.8333, 0.6667, 0.3777], ["Ga", 0.8333, 0.1667, 0.3777], ["N", 0.1667, 0.6667, 0.3641], ["N", 0.3333, 1.0, 0.3641], ["N", 0.1667, 0.1667, 0.3641], ["N", 0.3333, 0.5, 0.3641], ["N", 0.5, 0.8333, 0.3641], ["N", 0.5, 0.3333, 0.3641], ["N", 0.6667, 0.6667, 0.3641], ["N", 0.8333, 1.0, 0.3641], ["N", 0.6667, 0.1667, 0.3641], ["N", 0.8333, 0.5, 0.3641], ["N", 0.0, 0.8333, 0.3641], ["N", 1.0, 0.3333, 0.3641], ["H", 0.3333, 1.0, 0.3423], ["H", 0.1667, 0.1667, 0.3423], ["H", 0.3333, 0.5, 0.3423], ["H", 0.5, 0.8333, 0.3423], ["H", 0.6667, 0.6667, 0.3423], ["H", 0.6667, 0.1667, 0.3423], ["H", 0.8333, 0.5, 0.3423], ["H", 0.0, 0.8333, 0.3423], ["H", 1.0, 0.3333, 0.3423], ["Ga", 0.9989, 0.4981, 0.0017], ["Ga", 0.165, 0.8282, 0.9974], ["Ga", 0.9979, 0.0008, 0.0007], ["Ga", 0.168, 0.3336, 0.0018], ["Ga", 0.3265, 0.6629, 0.0001], ["Ga", 0.3244, 0.1602, 0.9976], ["Ga", 0.4999, 0.4988, 0.9999], ["Ga", 0.6609, 0.8288, 0.0013], ["Ga", 0.5018, 0.9968, 0.9998], ["Ga", 0.661, 0.3292, 0.0008], ["Ga", 0.8336, 0.6678, 0.0011], ["Ga", 0.833, 0.1733, 0.0007], ["N", 0.1621, 0.6656, 0.0149], ["N", 0.3322, 0.9971, 0.0115], ["N", 0.1647, 0.1631, 0.0143], ["N", 0.3352, 0.4999, 0.0138], ["N", 0.4952, 0.8285, 0.0141], ["N", 0.4926, 0.3266, 0.0128], ["N", 0.666, 0.6644, 0.0144], ["N", 0.8293, 0.0017, 0.0133], ["N", 0.6648, 0.1665, 0.0141], ["N", 0.8287, 0.4978, 0.0134], ["N", 0.0017, 0.835, 0.0131], ["N", 0.0006, 0.3338, 0.015], ["Ga", 0.1665, 0.6673, 0.0557], ["Ga", 0.3328, 0.9995, 0.0542], ["Ga", 0.167, 0.166, 0.0556], ["Ga", 0.334, 0.5006, 0.0554], ["Ga", 0.4991, 0.8325, 0.0555], ["Ga", 0.4983, 0.3319, 0.0549], ["Ga", 0.6665, 0.6661, 0.0558], ["Ga", 0.833, 0.0005, 0.0553], ["Ga", 0.6664, 0.1665, 0.0557], ["Ga", 0.8328, 0.4998, 0.0555], ["Ga", 0.0013, 0.8339, 0.0551], ["Ga", 0.0002, 0.3334, 0.0561], ["N", 0.0, 0.5, 0.0692], ["N", 0.1667, 0.8333, 0.0692], ["N", 0.0, 0.0, 0.0692], ["N", 0.1667, 0.3333, 0.0692], ["N", 0.3333, 0.6667, 0.0692], ["N", 0.3333, 0.1667, 0.0692], ["N", 0.5, 0.5, 0.0692], ["N", 0.6667, 0.8333, 0.0692], ["N", 0.5, 0.0, 0.0692], ["N", 0.6667, 0.3333, 0.0692], ["N", 0.8333, 0.6667, 0.0692], ["N", 0.8333, 0.1667, 0.0692], ["Ga", 0.0, 0.5, 0.111], ["Ga", 0.1667, 0.8333, 0.111], ["Ga", 0.0, 0.0, 0.111], ["Ga", 0.1667, 0.3333, 0.111], ["Ga", 0.3333, 0.6667, 0.111], ["Ga", 0.3333, 0.1667, 0.111], ["Ga", 0.5, 0.5, 0.111], ["Ga", 0.6667, 0.8333, 0.111], ["Ga", 0.5, 0.0, 0.111], ["Ga", 0.6667, 0.3333, 0.111], ["Ga", 0.8333, 0.6667, 0.111], ["Ga", 0.8333, 0.1667, 0.111], ["N", 0.1667, 0.6667, 0.1247], ["N", 0.3333, 1.0, 0.1247], ["N", 0.1667, 0.1667, 0.1247], ["N", 0.3333, 0.5, 0.1247], ["N", 0.5, 0.8333, 0.1247], ["N", 0.5, 0.3333, 0.1247], ["N", 0.6667, 0.6667, 0.1247], ["N", 0.8333, 1.0, 0.1247], ["N", 0.6667, 0.1667, 0.1247], ["N", 0.8333, 0.5, 0.1247], ["N", 0.0, 0.8333, 0.1247], ["N", 1.0, 0.3333, 0.1247], ["Ga", 0.1667, 0.6667, 0.1666], ["Ga", 0.3333, 1.0, 0.1666], ["Ga", 0.1667, 0.1667, 0.1666], ["Ga", 0.3333, 0.5, 0.1666], ["Ga", 0.5, 0.8333, 0.1666], ["Ga", 0.5, 0.3333, 0.1666], ["Ga", 0.6667, 0.6667, 0.1666], ["Ga", 0.8333, 1.0, 0.1666], ["Ga", 0.6667, 0.1667, 0.1666], ["Ga", 0.8333, 0.5, 0.1666], ["Ga", 0.0, 0.8333, 0.1666], ["Ga", 1.0, 0.3333, 0.1666], ["N", 0.0, 0.5, 0.1803], ["N", 0.1667, 0.8333, 0.1803], ["N", 0.0, 0.0, 0.1803], ["N", 0.1667, 0.3333, 0.1803], ["N", 0.3333, 0.6667, 0.1803], ["N", 0.3333, 0.1667, 0.1803], ["N", 0.5, 0.5, 0.1803], ["N", 0.6667, 0.8333, 0.1803], ["N", 0.5, 0.0, 0.1803], ["N", 0.6667, 0.3333, 0.1803], ["N", 0.8333, 0.6667, 0.1803], ["N", 0.8333, 0.1667, 0.1803], ["Ga", 0.0, 0.5, 0.2221], ["Ga", 0.1667, 0.8333, 0.2221], ["Ga", 0.0, 0.0, 0.2221], ["Ga", 0.1667, 0.3333, 0.2221], ["Ga", 0.3333, 0.6667, 0.2221], ["Ga", 0.3333, 0.1667, 0.2221], ["Ga", 0.5, 0.5, 0.2221], ["Ga", 0.6667, 0.8333, 0.2221], ["Ga", 0.5, 0.0, 0.2221], ["Ga", 0.6667, 0.3333, 0.2221], ["Ga", 0.8333, 0.6667, 0.2221], ["Ga", 0.8333, 0.1667, 0.2221], ["N", 0.1667, 0.6667, 0.2358], ["N", 0.3333, 1.0, 0.2358], ["N", 0.1667, 0.1667, 0.2358], ["N", 0.3333, 0.5, 0.2358], ["N", 0.5, 0.8333, 0.2358], ["N", 0.5, 0.3333, 0.2358], ["N", 0.6667, 0.6667, 0.2358], ["N", 0.8333, 1.0, 0.2358], ["N", 0.6667, 0.1667, 0.2358], ["N", 0.8333, 0.5, 0.2358], ["N", 0.0, 0.8333, 0.2358], ["N", 1.0, 0.3333, 0.2358], ["H", 0.3333, 1.0, 0.2576], ["H", 0.1667, 0.1667, 0.2576], ["H", 0.3333, 0.5, 0.2576], ["H", 0.5, 0.8333, 0.2576], ["H", 0.6667, 0.6667, 0.2576], ["H", 0.6667, 0.1667, 0.2576], ["H", 0.8333, 0.5, 0.2576], ["H", 0.0, 0.8333, 0.2576], ["H", 1.0, 0.3333, 0.2576], ["Ge", 0.151, 0.6472, 0.9448], ["Ge", 0.3742, 0.4237, 0.7905], ["O", 0.0817, 0.7459, 0.7982], ["O", 0.3754, 0.1352, 0.635], ["O", 0.3366, 0.7358, 0.8143], ["O", 0.1953, 0.331, 0.8011], ["O", 0.8291, 0.9229, 0.7446], ["O", 0.0766, 0.1701, 0.7144], ["O", 0.6901, 0.165, 0.915], ["O", 0.4478, 0.3163, 0.7932], ["Ge", 0.826, 0.387, 0.8065], ["Hf", 0.8331, 0.3646, 0.9306], ["O", 0.7117, 0.279, 0.7796], ["O", 0.9909, 0.5012, 0.9621], ["O", 0.3844, 0.4745, 0.7549], ["O", 0.8825, 0.4432, 0.7359], ["O", 0.6306, 0.9759, 0.8399], ["O", 0.8389, 0.704, 0.9615], ["O", 0.9734, 0.0158, 0.6364], ["Hf", 0.7066, 0.1453, 0.8695], ["O", 0.3354, 0.7581, 0.6932], ["Ge", 0.0322, 0.4442, 0.8811], ["O", 0.3132, 0.8393, 0.8692], ["O", 0.0048, 0.4438, 0.803], ["O", 0.2623, 0.8032, 0.7507], ["O", 0.9954, 0.5606, 0.6395], ["Hf", 0.4251, 0.8421, 0.7285], ["O", 0.919, 0.5733, 0.6878], ["O", 0.4855, 0.0576, 0.795], ["Hf", 0.4893, 0.4989, 0.7197], ["Ge", 0.8152, 0.865, 0.9442], ["O", 0.8449, 0.7062, 0.6353], ["O", 0.8869, 0.1595, 0.7933], ["O", 0.9183, 0.8161, 0.8357], ["O", 0.1314, 0.1788, 0.9075], ["O", 0.6576, 0.8131, 0.962], ["Ge", 0.6659, 0.1172, 0.7117], ["O", 0.4664, 0.3035, 0.7292], ["O", 0.4828, 0.4541, 0.6366], ["Hf", 0.1809, 0.7345, 0.8319], ["O", 0.7233, 0.4897, 0.9191], ["O", 0.3584, 0.6275, 0.6392], ["O", 0.6813, 0.8324, 0.6414], ["O", 0.1677, 0.1019, 0.6725], ["Hf", 0.4933, 0.2008, 0.7683], ["O", 0.801, 0.5241, 0.8143], ["O", 0.1486, 0.3009, 0.9639], ["Ge", 0.5662, 0.3993, 0.9403], ["O", 0.7961, 0.0046, 0.9269], ["O", 0.1225, 0.1236, 0.8468], ["O", 0.8193, 0.1622, 0.731], ["Hf", 0.0438, 0.1948, 0.6691], ["O", 0.7575, 0.2485, 0.832], ["O", 0.8676, 0.9963, 0.6848], ["O", 0.3368, 0.0356, 0.6932], ["O", 0.0518, 0.957, 0.7905], ["Hf", 0.1417, 0.8786, 0.7601], ["Ge", 0.0715, 0.971, 0.8276], ["Ge", 0.6729, 0.8051, 0.7609], ["O", 0.2884, 0.6404, 0.9624], ["O", 0.6564, 0.3273, 0.9601], ["Ge", 0.0412, 0.3158, 0.7875], ["O", 0.7021, 0.257, 0.6904], ["O", 0.2892, 0.1339, 0.9581], ["O", 0.9717, 0.0036, 0.9606], ["Ge", 0.2797, 0.1593, 0.9221], ["O", 0.89, 0.2196, 0.6424], ["O", 0.2268, 0.6354, 0.9099], ["Hf", 0.2729, 0.1576, 0.7139], ["O", 0.9276, 0.808, 0.6808], ["O", 0.8549, 0.7992, 0.9125], ["O", 0.1913, 0.3468, 0.6419], ["O", 0.8479, 0.2179, 0.9611], ["O", 0.599, 0.951, 0.6963], ["O", 0.083, 0.9489, 0.7245], ["Ge", 0.8455, 0.8674, 0.656], ["Ge", 0.3412, 0.0127, 0.8694], ["O", 0.2191, 0.9497, 0.8391], ["Hf", 0.8763, 0.7094, 0.798], ["Ge", 0.0576, 0.1915, 0.8718], ["Ge", 0.8708, 0.6609, 0.9265], ["O", 0.465, 0.9264, 0.6381], ["O", 0.2521, 0.0216, 0.8994], ["Ge", 0.9733, 0.6985, 0.6583], ["O", 0.527, 0.8957, 0.9065], ["O", 0.0034, 0.3461, 0.6903], ["Ge", 0.3803, 0.7533, 0.8919], ["O", 0.6183, 0.8795, 0.788], ["O", 0.532, 0.9976, 0.9616], ["O", 0.9867, 0.6047, 0.9174], ["O", 0.9396, 0.7026, 0.7519], ["O", 0.5134, 0.1312, 0.8673], ["O", 0.0826, 0.371, 0.7516], ["O", 0.8806, 0.1213, 0.8751], ["Hf", 0.9983, 0.1953, 0.9393], ["O", 0.8455, 0.3615, 0.8839], ["O", 0.695, 0.5665, 0.7206], ["Hf", 0.4852, 0.8026, 0.665], ["Ge", 0.2624, 0.0213, 0.6598], ["Hf", 0.5072, 0.7515, 0.8271], ["Ge", 0.9501, 0.9881, 0.7176], ["Hf", 0.8525, 0.3673, 0.6625], ["O", 0.1455, 0.8475, 0.6432], ["Ge", 0.3704, 0.4775, 0.6585], ["O", 0.4436, 0.304, 0.9137], ["O", 0.2933, 0.08, 0.7543], ["O", 0.7156, 0.3507, 0.6359], ["Hf", 0.6732, 0.0801, 0.8011], ["O", 0.7076, 0.6949, 0.7807], ["O", 0.5346, 0.06, 0.738], ["Ge", 0.6354, 0.0042, 0.9341], ["O", 0.0177, 0.3675, 0.9173], ["O", 0.4645, 0.5696, 0.8126], ["O", 0.4452, 0.6856, 0.8671], ["O", 0.4848, 0.6159, 0.6834], ["Ge", 0.9541, 0.3365, 0.7269], ["O", 0.5328, 0.7361, 0.7371], ["O", 0.3291, 0.3627, 0.6911], ["O", 0.1252, 0.3695, 0.8651], ["Ge", 0.8564, 0.5787, 0.724], ["O", 0.0733, 0.5831, 0.8585], ["O", 0.1486, 0.7956, 0.9584], ["O", 0.5159, 0.4936, 0.9608]]}, "structure_after_r2scan": {"lattice_angstrom": [[9.567, 5.524, 0.0], [-9.567, 5.524, 0.0], [0.0, 0.0, 46.775]], "sites_fractional": [["Ga", 0.0021, 0.5113, 0.5998], ["Ga", 0.1711, 0.8378, 0.5998], ["Ga", 0.0017, 0.004, 0.5979], ["Ga", 0.1731, 0.3388, 0.6009], ["Ga", 0.3399, 0.6633, 0.6006], ["Ga", 0.3409, 0.1669, 0.599], ["Ga", 0.5014, 0.4958, 0.5991], ["Ga", 0.6702, 0.8342, 0.6002], ["Ga", 0.4984, 0.9937, 0.6013], ["Ga", 0.6689, 0.3331, 0.5991], ["Ga", 0.8333, 0.6679, 0.5965], ["Ga", 0.8398, 0.1732, 0.6028], ["N", 0.1745, 0.6719, 0.5875], ["N", 0.3356, 0.9968, 0.5853], ["N", 0.1718, 0.1706, 0.587], ["N", 0.3353, 0.498, 0.5852], ["N", 0.5037, 0.8293, 0.586], ["N", 0.5043, 0.3318, 0.585], ["N", 0.666, 0.6671, 0.5858], ["N", 0.8337, 0.0046, 0.5863], ["N", 0.6683, 0.162, 0.5876], ["N", 0.8359, 0.5035, 0.5846], ["N", 0.0052, 0.8377, 0.5855], ["N", 0.0053, 0.3415, 0.5878], ["Ga", 0.1683, 0.6677, 0.5449], ["Ga", 0.334, 0.9992, 0.5442], ["Ga", 0.1681, 0.1681, 0.5447], ["Ga", 0.3333, 0.4997, 0.5442], ["Ga", 0.5005, 0.8328, 0.5447], ["Ga", 0.5008, 0.3332, 0.5439], ["Ga", 0.6657, 0.6669, 0.5441], ["Ga", 0.8322, 0.0009, 0.5446], ["Ga", 0.6668, 0.165, 0.5454], ["Ga", 0.8335, 0.4999, 0.5436], ["Ga", 0.0015, 0.8343, 0.5439], ["Ga", 0.0006, 0.3342, 0.5453], ["N", 0.0, 0.5, 0.5306], ["N", 0.1667, 0.8333, 0.5306], ["N", 0.0, 0.0, 0.5306], ["N", 0.1667, 0.3333, 0.5306], ["N", 0.3333, 0.6667, 0.5306], ["N", 0.3333, 0.1667, 0.5306], ["N", 0.5, 0.5, 0.5306], ["N", 0.6667, 0.8333, 0.5306], ["N", 0.5, 0.0, 0.5306], ["N", 0.6667, 0.3333, 0.5306], ["N", 0.8333, 0.6667, 0.5306], ["N", 0.8333, 0.1667, 0.5306], ["Ga", 0.0, 0.5, 0.4888], ["Ga", 0.1667, 0.8333, 0.4888], ["Ga", 0.0, 0.0, 0.4888], ["Ga", 0.1667, 0.3333, 0.4888], ["Ga", 0.3333, 0.6667, 0.4888], ["Ga", 0.3333, 0.1667, 0.4888], ["Ga", 0.5, 0.5, 0.4888], ["Ga", 0.6667, 0.8333, 0.4888], ["Ga", 0.5, 0.0, 0.4888], ["Ga", 0.6667, 0.3333, 0.4888], ["Ga", 0.8333, 0.6667, 0.4888], ["Ga", 0.8333, 0.1667, 0.4888], ["N", 0.1667, 0.6667, 0.4751], ["N", 0.3333, 1.0, 0.4751], ["N", 0.1667, 0.1667, 0.4751], ["N", 0.3333, 0.5, 0.4751], ["N", 0.5, 0.8333, 0.4751], ["N", 0.5, 0.3333, 0.4751], ["N", 0.6667, 0.6667, 0.4751], ["N", 0.8333, 1.0, 0.4751], ["N", 0.6667, 0.1667, 0.4751], ["N", 0.8333, 0.5, 0.4751], ["N", 0.0, 0.8333, 0.4751], ["N", 1.0, 0.3333, 0.4751], ["Ga", 0.1667, 0.6667, 0.4333], ["Ga", 0.3333, 1.0, 0.4333], ["Ga", 0.1667, 0.1667, 0.4333], ["Ga", 0.3333, 0.5, 0.4333], ["Ga", 0.5, 0.8333, 0.4333], ["Ga", 0.5, 0.3333, 0.4333], ["Ga", 0.6667, 0.6667, 0.4333], ["Ga", 0.8333, 1.0, 0.4333], ["Ga", 0.6667, 0.1667, 0.4333], ["Ga", 0.8333, 0.5, 0.4333], ["Ga", 0.0, 0.8333, 0.4333], ["Ga", 1.0, 0.3333, 0.4333], ["N", 0.0, 0.5, 0.4196], ["N", 0.1667, 0.8333, 0.4196], ["N", 0.0, 0.0, 0.4196], ["N", 0.1667, 0.3333, 0.4196], ["N", 0.3333, 0.6667, 0.4196], ["N", 0.3333, 0.1667, 0.4196], ["N", 0.5, 0.5, 0.4196], ["N", 0.6667, 0.8333, 0.4196], ["N", 0.5, 0.0, 0.4196], ["N", 0.6667, 0.3333, 0.4196], ["N", 0.8333, 0.6667, 0.4196], ["N", 0.8333, 0.1667, 0.4196], ["Ga", 0.0, 0.5, 0.3777], ["Ga", 0.1667, 0.8333, 0.3777], ["Ga", 0.0, 0.0, 0.3777], ["Ga", 0.1667, 0.3333, 0.3777], ["Ga", 0.3333, 0.6667, 0.3777], ["Ga", 0.3333, 0.1667, 0.3777], ["Ga", 0.5, 0.5, 0.3777], ["Ga", 0.6667, 0.8333, 0.3777], ["Ga", 0.5, 0.0, 0.3777], ["Ga", 0.6667, 0.3333, 0.3777], ["Ga", 0.8333, 0.6667, 0.3777], ["Ga", 0.8333, 0.1667, 0.3777], ["N", 0.1667, 0.6667, 0.3641], ["N", 0.3333, 1.0, 0.3641], ["N", 0.1667, 0.1667, 0.3641], ["N", 0.3333, 0.5, 0.3641], ["N", 0.5, 0.8333, 0.3641], ["N", 0.5, 0.3333, 0.3641], ["N", 0.6667, 0.6667, 0.3641], ["N", 0.8333, 1.0, 0.3641], ["N", 0.6667, 0.1667, 0.3641], ["N", 0.8333, 0.5, 0.3641], ["N", 0.0, 0.8333, 0.3641], ["N", 1.0, 0.3333, 0.3641], ["H", 0.3333, 1.0, 0.3423], ["H", 0.1667, 0.1667, 0.3423], ["H", 0.3333, 0.5, 0.3423], ["H", 0.5, 0.8333, 0.3423], ["H", 0.6667, 0.6667, 0.3423], ["H", 0.6667, 0.1667, 0.3423], ["H", 0.8333, 0.5, 0.3423], ["H", 0.0, 0.8333, 0.3423], ["H", 1.0, 0.3333, 0.3423], ["Ga", 0.9984, 0.4995, 0.0017], ["Ga", 0.1642, 0.8299, 0.9979], ["Ga", 0.9966, 0.0021, 0.0003], ["Ga", 0.1664, 0.3344, 0.0015], ["Ga", 0.326, 0.664, 0.0003], ["Ga", 0.323, 0.1609, 0.9976], ["Ga", 0.4985, 0.4998, 0.0001], ["Ga", 0.6595, 0.8294, 0.0015], ["Ga", 0.5003, 0.9979, 0.0001], ["Ga", 0.6598, 0.3307, 0.0007], ["Ga", 0.8325, 0.6692, 0.0008], ["Ga", 0.832, 0.1747, 0.0005], ["N", 0.1613, 0.6667, 0.015], ["N", 0.3313, 0.9987, 0.0117], ["N", 0.1634, 0.1641, 0.014], ["N", 0.3337, 0.5003, 0.0138], ["N", 0.4943, 0.8299, 0.0142], ["N", 0.4914, 0.3273, 0.0128], ["N", 0.6651, 0.6648, 0.0145], ["N", 0.8284, 0.0029, 0.0132], ["N", 0.6639, 0.1678, 0.0141], ["N", 0.8281, 0.4992, 0.0132], ["N", 0.0003, 0.8365, 0.013], ["N", 0.9996, 0.3349, 0.015], ["Ga", 0.1663, 0.6673, 0.0558], ["Ga", 0.3327, 0.9998, 0.0543], ["Ga", 0.1667, 0.1661, 0.0555], ["Ga", 0.3337, 0.5005, 0.0554], ["Ga", 0.4989, 0.8327, 0.0556], ["Ga", 0.498, 0.3319, 0.055], ["Ga", 0.6664, 0.6661, 0.0558], ["Ga", 0.8329, 0.0008, 0.0553], ["Ga", 0.6664, 0.1667, 0.0557], ["Ga", 0.8327, 0.5001, 0.0554], ["Ga", 0.001, 0.8341, 0.055], ["Ga", 0.0001, 0.3336, 0.0561], ["N", 0.0, 0.5, 0.0692], ["N", 0.1667, 0.8333, 0.0692], ["N", 0.0, 0.0, 0.0692], ["N", 0.1667, 0.3333, 0.0692], ["N", 0.3333, 0.6667, 0.0692], ["N", 0.3333, 0.1667, 0.0692], ["N", 0.5, 0.5, 0.0692], ["N", 0.6667, 0.8333, 0.0692], ["N", 0.5, 0.0, 0.0692], ["N", 0.6667, 0.3333, 0.0692], ["N", 0.8333, 0.6667, 0.0692], ["N", 0.8333, 0.1667, 0.0692], ["Ga", 0.0, 0.5, 0.111], ["Ga", 0.1667, 0.8333, 0.111], ["Ga", 0.0, 0.0, 0.111], ["Ga", 0.1667, 0.3333, 0.111], ["Ga", 0.3333, 0.6667, 0.111], ["Ga", 0.3333, 0.1667, 0.111], ["Ga", 0.5, 0.5, 0.111], ["Ga", 0.6667, 0.8333, 0.111], ["Ga", 0.5, 0.0, 0.111], ["Ga", 0.6667, 0.3333, 0.111], ["Ga", 0.8333, 0.6667, 0.111], ["Ga", 0.8333, 0.1667, 0.111], ["N", 0.1667, 0.6667, 0.1247], ["N", 0.3333, 1.0, 0.1247], ["N", 0.1667, 0.1667, 0.1247], ["N", 0.3333, 0.5, 0.1247], ["N", 0.5, 0.8333, 0.1247], ["N", 0.5, 0.3333, 0.1247], ["N", 0.6667, 0.6667, 0.1247], ["N", 0.8333, 1.0, 0.1247], ["N", 0.6667, 0.1667, 0.1247], ["N", 0.8333, 0.5, 0.1247], ["N", 0.0, 0.8333, 0.1247], ["N", 1.0, 0.3333, 0.1247], ["Ga", 0.1667, 0.6667, 0.1666], ["Ga", 0.3333, 1.0, 0.1666], ["Ga", 0.1667, 0.1667, 0.1666], ["Ga", 0.3333, 0.5, 0.1666], ["Ga", 0.5, 0.8333, 0.1666], ["Ga", 0.5, 0.3333, 0.1666], ["Ga", 0.6667, 0.6667, 0.1666], ["Ga", 0.8333, 1.0, 0.1666], ["Ga", 0.6667, 0.1667, 0.1666], ["Ga", 0.8333, 0.5, 0.1666], ["Ga", 0.0, 0.8333, 0.1666], ["Ga", 1.0, 0.3333, 0.1666], ["N", 0.0, 0.5, 0.1803], ["N", 0.1667, 0.8333, 0.1803], ["N", 0.0, 0.0, 0.1803], ["N", 0.1667, 0.3333, 0.1803], ["N", 0.3333, 0.6667, 0.1803], ["N", 0.3333, 0.1667, 0.1803], ["N", 0.5, 0.5, 0.1803], ["N", 0.6667, 0.8333, 0.1803], ["N", 0.5, 0.0, 0.1803], ["N", 0.6667, 0.3333, 0.1803], ["N", 0.8333, 0.6667, 0.1803], ["N", 0.8333, 0.1667, 0.1803], ["Ga", 0.0, 0.5, 0.2221], ["Ga", 0.1667, 0.8333, 0.2221], ["Ga", 0.0, 0.0, 0.2221], ["Ga", 0.1667, 0.3333, 0.2221], ["Ga", 0.3333, 0.6667, 0.2221], ["Ga", 0.3333, 0.1667, 0.2221], ["Ga", 0.5, 0.5, 0.2221], ["Ga", 0.6667, 0.8333, 0.2221], ["Ga", 0.5, 0.0, 0.2221], ["Ga", 0.6667, 0.3333, 0.2221], ["Ga", 0.8333, 0.6667, 0.2221], ["Ga", 0.8333, 0.1667, 0.2221], ["N", 0.1667, 0.6667, 0.2358], ["N", 0.3333, 1.0, 0.2358], ["N", 0.1667, 0.1667, 0.2358], ["N", 0.3333, 0.5, 0.2358], ["N", 0.5, 0.8333, 0.2358], ["N", 0.5, 0.3333, 0.2358], ["N", 0.6667, 0.6667, 0.2358], ["N", 0.8333, 1.0, 0.2358], ["N", 0.6667, 0.1667, 0.2358], ["N", 0.8333, 0.5, 0.2358], ["N", 0.0, 0.8333, 0.2358], ["N", 1.0, 0.3333, 0.2358], ["H", 0.3333, 1.0, 0.2576], ["H", 0.1667, 0.1667, 0.2576], ["H", 0.3333, 0.5, 0.2576], ["H", 0.5, 0.8333, 0.2576], ["H", 0.6667, 0.6667, 0.2576], ["H", 0.6667, 0.1667, 0.2576], ["H", 0.8333, 0.5, 0.2576], ["H", 0.0, 0.8333, 0.2576], ["H", 1.0, 0.3333, 0.2576], ["Ge", 0.1522, 0.6532, 0.9454], ["Ge", 0.3812, 0.435, 0.7907], ["O", 0.0746, 0.7493, 0.7982], ["O", 0.3722, 0.135, 0.6357], ["O", 0.3319, 0.735, 0.8148], ["O", 0.2019, 0.3449, 0.8012], ["O", 0.8272, 0.9327, 0.7468], ["O", 0.0773, 0.1778, 0.7146], ["O", 0.6857, 0.1748, 0.9154], ["O", 0.4484, 0.322, 0.793], ["Ge", 0.824, 0.3892, 0.8067], ["Hf", 0.8311, 0.3742, 0.9307], ["O", 0.7118, 0.2815, 0.7796], ["O", 0.9927, 0.5041, 0.962], ["O", 0.3987, 0.4909, 0.7552], ["O", 0.8887, 0.4488, 0.7365], ["O", 0.6235, 0.9806, 0.8408], ["O", 0.8354, 0.7076, 0.9614], ["O", 0.9753, 0.0165, 0.6367], ["Hf", 0.6939, 0.1471, 0.8701], ["O", 0.3353, 0.7591, 0.6919], ["Ge", 0.0186, 0.4389, 0.8797], ["O", 0.3092, 0.8418, 0.8683], ["O", 0.0046, 0.4512, 0.8038], ["O", 0.2553, 0.8051, 0.7498], ["O", 0.9959, 0.5597, 0.6389], ["Hf", 0.4181, 0.8548, 0.7268], ["O", 0.9241, 0.5738, 0.6875], ["O", 0.4858, 0.0588, 0.795], ["Hf", 0.4917, 0.4976, 0.7192], ["Ge", 0.808, 0.8688, 0.9443], ["O", 0.847, 0.7061, 0.6353], ["O", 0.8903, 0.1697, 0.7944], ["O", 0.9012, 0.8184, 0.833], ["O", 0.1242, 0.1801, 0.9072], ["O", 0.6513, 0.8114, 0.9624], ["Ge", 0.6692, 0.1258, 0.7116], ["O", 0.4633, 0.3038, 0.7293], ["O", 0.4851, 0.4566, 0.6368], ["Hf", 0.1742, 0.7329, 0.8315], ["O", 0.7151, 0.4937, 0.9187], ["O", 0.3618, 0.6292, 0.6391], ["O", 0.6851, 0.8333, 0.6418], ["O", 0.1675, 0.1023, 0.673], ["Hf", 0.4927, 0.2037, 0.7685], ["O", 0.7959, 0.5255, 0.8135], ["O", 0.1417, 0.3023, 0.9636], ["Ge", 0.5599, 0.401, 0.9401], ["O", 0.7867, 0.0075, 0.9275], ["O", 0.1101, 0.1203, 0.8468], ["O", 0.8234, 0.1668, 0.7302], ["Hf", 0.0461, 0.1972, 0.6689], ["O", 0.7533, 0.2522, 0.8326], ["O", 0.8682, 0.9947, 0.6855], ["O", 0.3304, 0.0291, 0.6943], ["O", 0.0535, 0.9666, 0.7897], ["Hf", 0.137, 0.8811, 0.7603], ["Ge", 0.0606, 0.9701, 0.8268], ["Ge", 0.6667, 0.8098, 0.7615], ["O", 0.2878, 0.6421, 0.9628], ["O", 0.6545, 0.3335, 0.9601], ["Ge", 0.045, 0.3254, 0.7883], ["O", 0.7085, 0.2699, 0.6915], ["O", 0.2822, 0.1328, 0.9581], ["O", 0.9662, 0.0072, 0.9603], ["Ge", 0.2722, 0.1594, 0.9221], ["O", 0.891, 0.2191, 0.6424], ["O", 0.2273, 0.6519, 0.9107], ["Hf", 0.2691, 0.1572, 0.7144], ["O", 0.9358, 0.8089, 0.6806], ["O", 0.8451, 0.8024, 0.9124], ["O", 0.1926, 0.3476, 0.6418], ["O", 0.8431, 0.2218, 0.961], ["O", 0.5975, 0.9626, 0.6949], ["O", 0.0771, 0.9559, 0.7257], ["Ge", 0.85, 0.8679, 0.6567], ["Ge", 0.3303, 0.0124, 0.869], ["O", 0.2046, 0.9452, 0.8394], ["Hf", 0.8666, 0.707, 0.7962], ["Ge", 0.0462, 0.1888, 0.8716], ["Ge", 0.8628, 0.6647, 0.9261], ["O", 0.4674, 0.9263, 0.6376], ["O", 0.2438, 0.0211, 0.8994], ["Ge", 0.9761, 0.6981, 0.658], ["O", 0.5244, 0.9154, 0.9049], ["O", 0.0068, 0.3503, 0.6901], ["Ge", 0.379, 0.7632, 0.8923], ["O", 0.627, 0.8824, 0.7912], ["O", 0.5233, 0.9978, 0.9616], ["O", 0.978, 0.6072, 0.9179], ["O", 0.9368, 0.7049, 0.751], ["O", 0.5019, 0.1346, 0.8665], ["O", 0.0855, 0.3771, 0.7522], ["O", 0.8701, 0.1227, 0.8762], ["Hf", 0.9927, 0.1993, 0.9388], ["O", 0.835, 0.3651, 0.8836], ["O", 0.6965, 0.5641, 0.7187], ["Hf", 0.4898, 0.8057, 0.6649], ["Ge", 0.2603, 0.0195, 0.6603], ["Hf", 0.5044, 0.7563, 0.8285], ["Ge", 0.9464, 0.9991, 0.7196], ["Hf", 0.8548, 0.3687, 0.6622], ["O", 0.1477, 0.8469, 0.643], ["Ge", 0.3723, 0.4803, 0.6586], ["O", 0.4362, 0.3039, 0.9138], ["O", 0.2941, 0.0807, 0.7542], ["O", 0.7157, 0.3478, 0.6358], ["Hf", 0.6737, 0.084, 0.8019], ["O", 0.699, 0.6876, 0.7769], ["O", 0.5381, 0.072, 0.7379], ["Ge", 0.6303, 0.0145, 0.9341], ["O", 0.0124, 0.3714, 0.9163], ["O", 0.4712, 0.5779, 0.8136], ["O", 0.4444, 0.6915, 0.8688], ["O", 0.4873, 0.6181, 0.6838], ["Ge", 0.9592, 0.342, 0.7267], ["O", 0.5289, 0.7593, 0.738], ["O", 0.3288, 0.3635, 0.691], ["O", 0.1116, 0.3655, 0.8635], ["Ge", 0.8584, 0.5795, 0.7232], ["O", 0.0689, 0.5863, 0.8594], ["O", 0.1503, 0.8007, 0.9589], ["O", 0.5068, 0.4918, 0.9609]]}, "definitions": "The barrier for holes is the channel's valence edge less the insulator's, and that for electrons is the insulator's conduction edge less the channel's. By our own rule, the glass's valence edge passes over one filled level for every 20 anions, which in oxides usually puts it 0.2 to 0.7 eV under the highest, and with nitrogen can put it further. Its conduction edge passes over up to as many empty levels that are spread over fewer than ten atoms.", "run_times": ["r²SCAN and HSE06 on the channel's crystal (4 atoms): 11 s on 16 vCPUs (Intel Xeon).", "melt, quench and vibrations of the glass with PET-MAD, 6 runs (105 atoms): 1,406 to 3,034 s each on 4 vCPUs (AMD EPYC).", "r²SCAN relaxation of the glass in the DFT code, 6 runs (105 atoms): 197 to 761 s each on 16 vCPUs (Intel Xeon).", "levels of the glass in the DFT code, once with HSE06 and twice with dielectric-dependent PBE0, 6 runs (105 atoms): 681 to 1,047 s each on 16 vCPUs (Intel Xeon).", "melt and quench of the insulator on the channel with PET-MAD, 10 runs (291 atoms): 1,148 to 2,631 s each on 16 vCPUs (AMD EPYC).", "r²SCAN relaxation of the stack in the DFT code, 10 runs (381 atoms): 416 to 1,495 s each on 16 vCPUs (Intel Xeon)."]}